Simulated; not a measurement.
{"formula": "Zn", "space_group": "P6_3/mmc", "property": "relaxed structure and ground state", "method": {"name": "PBEsol", "program": "dft", "in_general": "The crystal is relaxed with density functional theory in a plane-wave PAW code, using PBEsol, a GGA functional, with spin. DFT starts from a learned potential's guess (PET-MAD or PET-OMat) where that lies near the starting structure, and from the starting structure too where the guess goes far. A few collinear magnetic orders are tried wherever a moment survives, and the relaxation keeps the starting symmetry unless such an order lowers it. All this is at 0 K, for perfectly ordered crystals, without zero-point energy, spin–orbit coupling, a Hubbard U or long-range dispersion forces."}, "values": {"volume_Å3_per_atom": 14.12, "density_g_per_cm3": 7.69, "formation_energy_eV_per_atom": 0.0, "band_gap_eV": 0.0, "magnetic_order": "none"}, "structure": {"cell": {"a": 2.615, "c": 4.769}, "sites": [["Zn", "2c", "1/3", "2/3", 0.25]], "relaxed_in": "PBEsol", "starting_structure": "a measured one from the Crystallography Open Database", "before_relaxation": {"space_group": "P6_3/mmc", "cell": {"a": 2.665, "c": 4.947}, "sites": [["Zn", "2c", "1/3", "2/3", 0.25]]}}, "measured": ["Measured at an unlisted temperature: a = 2.665 Å and c = 4.947 Å (Wyckoff, Crystal Structures, volume 1, 1963; COD 9008522). The relaxed volume is 7.2% smaller."], "notes_on_the_results": {"notes": ["Relaxed Zn: space group P6_3/mmc, 2 atoms in the primitive cell, 14.12 Å³ per atom, 7.69 g/cm³", "Neighbours: Zn has 12 Zn (6 at 2.61 and 6 at 2.82 Å) [anticuboctahedron].", "DFT ends in this structure both from the starting structure and from a learned potential's guess.", "Formation energy: 0.000 eV per atom, from hcp Zn (space group P6_3/mmc).", "Magnetism: no moments. No lower state came from starting with parallel spins.", "Band gap (PBEsol): none, so it is a metal. The density of states at the Fermi level, averaged over about 0.1 eV, is 0.19 per eV per atom."]}, "run_times": {"this_calculation": ["PBEsol single point, 4 runs (2 atoms): from 1 s (405 k-points, spin-polarised) to 3 s (2,304 k-points, spin-polarised, light settings) on 4 vCPUs (AMD EPYC), summing to 6 s.", "PBEsol relaxation, 5 runs (2 atoms): from 2 s (1,568 k-points, 2 steps) to 11 s (3,610 k-points, 11 steps) on 4 vCPUs (AMD EPYC), summing to 34 s.", "PBEsol single point with band energies (2 atoms, 1,800 k-points, bands at 540 k-points): 2 s on 4 vCPUs (AMD EPYC).", "Together these used 2.8 vCPU-minutes."]}}